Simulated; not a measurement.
{"series": "Mg in conducting borides, oxides and phosphides, on a metal's site", "what_changes": "the host", "about": "These values are gathered from the members' own records, and the series may have further members that aren't given here. A pair of members is compared in the methods that have both. The methods disagree on it if two put it in opposite orders, each by more than any stated margin, and it's otherwise too close to tell if one is within that margin. Signs are counted likewise. A percentage is null where the mean size is within the margin. Agreement between methods doesn't show that they're right.", "quantities": [{"quantity": "the solution energy from the guest's element, with the replaced atom going to its own pure element, in eV", "methods_and_checks": [{"for": ["TiB₂ (Ti site)", "ZrB₂ (Zr site)", "NbB₂ (Nb site)", "MoP (Mo site)", "HfB₂ (Hf site)", "TaB₂ (Ta site)", "IrO₂ (Ir site)"], "about": "Calculated in the DFT code at 0 K, at r²SCAN's structures, which began from a learned potential's search. The other methods are single points. These solution energies haven't been checked against measurements."}, {"for": ["RuO₂ (Ru site)"], "about": "The other methods are single points. These solution energies haven't been checked against measurements."}], "members": [{"member": "TiB₂ (Ti site)", "note": "Its own record lists a doubt.", "r²SCAN": 3.1, "PBEsol": 3.36, "RPBE": 3.08, "optB86b-vdW": 3.14}, {"member": "ZrB₂ (Zr site)", "note": "Its own record lists a doubt.", "r²SCAN": 2.71, "PBEsol": 2.95, "RPBE": 2.71, "optB86b-vdW": 2.79}, {"member": "NbB₂ (Nb site)", "note": "Its own record lists a doubt.", "r²SCAN": 0.83, "PBEsol": 1.15, "RPBE": 1.0, "optB86b-vdW": 0.92}, {"member": "MoP (Mo site)", "r²SCAN": 1.54, "PBEsol": 1.77, "RPBE": 1.56, "optB86b-vdW": 1.55}, {"member": "RuO₂ (Ru site)"}, {"member": "HfB₂ (Hf site)", "note": "Its own record lists a doubt.", "r²SCAN": 2.56, "PBEsol": 2.8, "RPBE": 2.5, "optB86b-vdW": 2.6}, {"member": "TaB₂ (Ta site)", "note": "Its own record lists a doubt.", "r²SCAN": 0.28, "PBEsol": 0.63, "RPBE": 0.43, "optB86b-vdW": 0.38}, {"member": "IrO₂ (Ir site)", "r²SCAN": -3.88, "PBEsol": -3.93, "RPBE": -4.15, "optB86b-vdW": -4.12}]}, {"quantity": "the migration barrier of the guest and a vacancy as a pair, along the easiest direction, in eV", "methods_and_checks": [{"for": ["TiB₂ (Ti site)", "ZrB₂ (Zr site)", "NbB₂ (Nb site)", "MoP (Mo site)", "HfB₂ (Hf site)", "TaB₂ (Ta site)", "IrO₂ (Ir site)"], "about": "Calculated in the DFT code at 0 K, at r²SCAN's structures, which began from a learned potential's search. The other methods are single points. In compounds, activation energies were on average 51% off the measured ones, and 9 of 10 were too high. That misses our mark for the values."}, {"for": ["RuO₂ (Ru site)"], "about": "The other methods are single points. In compounds, activation energies were on average 51% off the measured ones, and 9 of 10 were too high. That misses our mark for the values."}], "members": [{"member": "TiB₂ (Ti site)", "note": "Its own record lists a doubt.", "r²SCAN": 5.65, "PBEsol": 5.77, "RPBE": 5.39, "optB86b-vdW": 5.58}, {"member": "ZrB₂ (Zr site)", "note": "Its own record lists a doubt.", "r²SCAN": 5.23, "PBEsol": 5.37, "RPBE": 5.1, "optB86b-vdW": 5.22}, {"member": "NbB₂ (Nb site)", "note": "Its own record lists a doubt.", "r²SCAN": 6.23, "PBEsol": 6.52, "RPBE": 6.08, "optB86b-vdW": 6.19}, {"member": "MoP (Mo site)", "note": "Its own record lists a doubt.", "r²SCAN": 3.92, "PBEsol": 4.08, "RPBE": 3.77, "optB86b-vdW": 3.92}, {"member": "RuO₂ (Ru site)"}, {"member": "HfB₂ (Hf site)", "note": "Its own record lists a doubt.", "r²SCAN": 5.78, "PBEsol": 5.87, "RPBE": 5.53, "optB86b-vdW": 5.68}, {"member": "TaB₂ (Ta site)", "note": "Its own record lists a doubt.", "r²SCAN": 6.44, "PBEsol": 6.71, "RPBE": 6.21, "optB86b-vdW": 6.37}, {"member": "IrO₂ (Ir site)", "note": "Its own record lists a doubt.", "r²SCAN": 4.23, "PBEsol": 4.13, "RPBE": 3.68, "optB86b-vdW": 4.02}]}, {"quantity": "the activation energy at a fixed concentration of vacancies, in eV", "methods_and_checks": [{"for": ["TiB₂ (Ti site)", "ZrB₂ (Zr site)", "NbB₂ (Nb site)", "MoP (Mo site)", "HfB₂ (Hf site)", "TaB₂ (Ta site)", "IrO₂ (Ir site)"], "about": "Calculated in the DFT code at 0 K, at r²SCAN's structures, which began from a learned potential's search. The other methods are single points. In compounds, activation energies were on average 51% off the measured ones, and 9 of 10 were too high. That misses our mark for the values."}, {"for": ["RuO₂ (Ru site)"], "about": "The other methods are single points. In compounds, activation energies were on average 51% off the measured ones, and 9 of 10 were too high. That misses our mark for the values."}], "members": [{"member": "TiB₂ (Ti site)", "note": "Its own record lists a doubt.", "r²SCAN": 5.92, "PBEsol": 5.99, "RPBE": 5.6, "optB86b-vdW": 5.79}, {"member": "ZrB₂ (Zr site)", "note": "Its own record lists a doubt.", "r²SCAN": 5.55, "PBEsol": 5.67, "RPBE": 5.37, "optB86b-vdW": 5.5}, {"member": "NbB₂ (Nb site)", "note": "Its own record lists a doubt.", "r²SCAN": 6.19, "PBEsol": 6.49, "RPBE": 6.05, "optB86b-vdW": 6.16}, {"member": "MoP (Mo site)", "note": "Its own record lists a doubt.", "r²SCAN": 3.72, "PBEsol": 3.9, "RPBE": 3.57, "optB86b-vdW": 3.73}, {"member": "RuO₂ (Ru site)"}, {"member": "HfB₂ (Hf site)", "note": "Its own record lists a doubt.", "r²SCAN": 6.17, "PBEsol": 6.24, "RPBE": 5.86, "optB86b-vdW": 6.03}, {"member": "TaB₂ (Ta site)", "note": "Its own record lists a doubt.", "r²SCAN": 6.42, "PBEsol": 6.7, "RPBE": 6.2, "optB86b-vdW": 6.35}, {"member": "IrO₂ (Ir site)", "note": "Its own record lists a doubt.", "r²SCAN": 4.21, "PBEsol": 4.11, "RPBE": 3.66, "optB86b-vdW": 4.01}]}, {"quantity": "the binding energy of the lowest pair of the guest and a vacancy, positive where they attract, in eV", "methods_and_checks": [{"for": ["TiB₂ (Ti site)", "ZrB₂ (Zr site)", "NbB₂ (Nb site)", "MoP (Mo site)", "HfB₂ (Hf site)", "TaB₂ (Ta site)", "IrO₂ (Ir site)"], "about": "Calculated in the DFT code at 0 K, at r²SCAN's structures, which began from a learned potential's search. The other methods are single points. In compounds, activation energies were on average 51% off the measured ones, and 9 of 10 were too high. That misses our mark for the values."}, {"for": ["RuO₂ (Ru site)"], "about": "The other methods are single points. In compounds, activation energies were on average 51% off the measured ones, and 9 of 10 were too high. That misses our mark for the values."}], "members": [{"member": "TiB₂ (Ti site)", "note": "Its own record lists a doubt.", "r²SCAN": -0.27, "PBEsol": -0.22, "RPBE": -0.22, "optB86b-vdW": -0.21}, {"member": "ZrB₂ (Zr site)", "note": "Its own record lists a doubt.", "r²SCAN": -0.33, "PBEsol": -0.3, "RPBE": -0.28, "optB86b-vdW": -0.28}, {"member": "NbB₂ (Nb site)", "note": "Its own record lists a doubt.", "r²SCAN": 0.04, "PBEsol": 0.03, "RPBE": 0.03, "optB86b-vdW": 0.03}, {"member": "MoP (Mo site)", "note": "Its own record lists a doubt.", "r²SCAN": 0.2, "PBEsol": 0.18, "RPBE": 0.2, "optB86b-vdW": 0.19}, {"member": "RuO₂ (Ru site)"}, {"member": "HfB₂ (Hf site)", "note": "Its own record lists a doubt.", "r²SCAN": -0.39, "PBEsol": -0.37, "RPBE": -0.32, "optB86b-vdW": -0.34}, {"member": "TaB₂ (Ta site)", "note": "Its own record lists a doubt.", "r²SCAN": 0.02, "PBEsol": 0.01, "RPBE": 0.01, "optB86b-vdW": 0.01}, {"member": "IrO₂ (Ir site)", "note": "Its own record lists a doubt.", "r²SCAN": 0.02, "PBEsol": 0.01, "RPBE": 0.02, "optB86b-vdW": 0.01}]}]}